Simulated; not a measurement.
{"formula": "LaScCu3", "space_group": "Cmcm", "property": "plasma frequency and Fermi velocity", "method": {"name": "r²SCAN", "program": "The DFT code and BoltzTraP2 26.3.1", "known_error": "In our tests on 28 metals, its plasma frequencies missed the measured ones by 13% in the median and were mostly too high, most of all in the magnets Fe and FeSn, at 1.7 and 2.6 times the measured."}, "notes": ["BoltzTraP2 interpolated the bands from 468 irreducible k-points. The sums over the Fermi surface are at 300 K, without spin–orbit coupling. The plasma frequency is Drude's, unscreened. All electrons are taken to have one mean free path λ, which isn't calculated. Correlations that make electrons heavier are left out."], "values": {"plasma_frequency_eV": 3.77, "rms_fermi_velocity_1e5_m_per_s": 3.59, "resistivity_times_mean_free_path_1e-16_ohm_m2": 13.5, "lowest_plasma_frequency_eV": 3.05, "highest_plasma_frequency_eV": 4.48, "resistivity_times_mean_free_path_along_best_axis_1e-16_ohm_m2": 9.89, "resistivity_times_mean_free_path_along_worst_axis_1e-16_ohm_m2": 21.5}, "structure": {"cell": {"a": 3.658, "b": 25.139, "c": 4.215}, "sites": [["La", "4c", 0, 0.0768, 0.25], ["Sc", "4c", 0, 0.7907, 0.25], ["Cu", "4c", 0, 0.3722, 0.25], ["Cu", "4c", 0, 0.4736, 0.25], ["Cu", "4c", 0, 0.6821, 0.25]], "relaxed_in": "r²SCAN", "starting_structure": "a calculated one from the Alexandria database"}, "ground_state": {"method": "r²SCAN", "program": "dft", "energy_above_hull_meV_per_atom": 49, "magnetic_order": "none"}, "notes_on_the_results": {"notes": ["The plasma frequency is 4.48 eV along c, 3.65 along a and 3.05 along b, with a root mean square of 3.77. On their own k-mesh, these sums have 0.82 states per eV and atom at the Fermi level.", "The resistivity times λ is 9.89 × 10⁻¹⁶ Ω m² along c, 13.5 along a and 21.5 along b, with a harmonic mean of 13.5."]}, "run_times": {"this_property": ["r²SCAN single point with band energies, 5 runs (10 atoms, 384 k-points): from 12 s (bands at 96 k-points) to 24 s (bands at 468 k-points) on 16 vCPUs (AMD EPYC), summing to 1.7 min.", "BoltzTraP2, band interpolation and Boltzmann transport, 3 runs (10 atoms, 9 bands): from 4 s (96 irreducible k-points) to 5 s (468 irreducible k-points) on 4 vCPUs (Intel Xeon), summing to 14 s.", "Together these used 28 vCPU-minutes."]}}